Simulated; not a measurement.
{"formula": "La2GaSn8", "space_group": "P4/mmm", "property": "orbital make-up of the electronic states", "method": {"name": "r²SCAN, with Löwdin's projections of the states", "program": "our DFT code", "known_error": "In our tests on 61 crystals, our DFT code and VASP agreed within 0.05 eV on a centre and 1 point on a share nine times in ten, but another choice of orbitals often changes a share by 10 to 60% of itself, and typically moves a centre by 0.1 eV, or by 0.3 for an early metal's d and 0.7 for a metal's p."}, "notes": ["Our DFT code projects the states on free atoms' orbitals, made orthogonal by Löwdin's method, and our own script averages over energy, so counts and shares are approximate.", "A shell's centre is the mean energy of the middle 80% of its filled states, over all its element's atoms, and its marks are the means around their 10% and 90% points. Its count includes its share of the bonds, so a formally empty shell has one too.", "Energies are from the Fermi level, and states are counted down to −12 eV, or −17 for La 5d, Ga 4s, Ga 4p, Sn 5s and Sn 5p. A shell may have gaps between its marks, so its centre is a mean and needn't be a level. Weight in a distant band can pull a mark far out, and the centre too.", "Densities of states are of both spins, and are converged to about 5%, except beside narrow peaks and in dips. Those at the Fermi level are averaged over about 0.1 eV, so beside a steep edge they take in its tail.", "The rest of the states lies in shells that aren't named, such as most elements' outer s, or in no orbital, as between the atoms. Most metals' empty p shells aren't projected on, so their neighbours' counts and shares take in part of that weight.", "The d shell of La is wide enough to take in part of the neighbours' states, so its weight in the filled states and at the Fermi level can be too high.", "The f shell of La is empty in the free atom, so its count is mixed in from other states, and its weight in the filled states and at the Fermi level depends much on the projection.", "These states are calculated without spin–orbit coupling, which would split Sn 5p.", "The remaining notes are on the crystal's structure and ground state.", "r²SCAN puts grey tin, the reference for Sn, about 0.1 eV per atom too far below white tin, the metal (against the real difference in Mehl et al., arXiv:2010.07168). So a metal's formation energy can be about 0.1 eV too high for each Sn atom, as our fit to measured intermetallics also finds, with a wide scatter. That changes its energy above the hull only where elemental Sn is a competing phase."], "structure": {"cell": {"a": 4.632, "c": 14.344}, "sites": [["La", "2g", 0, 0, 0.3338], ["Ga", "1a", 0, 0, 0], ["Sn", "2e", 0, 0.5, 0.5], ["Sn", "2h", 0.5, 0.5, 0.3085], ["Sn", "4i", 0, 0.5, 0.1418]], "relaxed_in": "r²SCAN", "starting_structure": "a calculated one from the Alexandria database"}, "values": {"filled_shells": {"La 5d": {"electrons_per_atom": 2.4, "centre_eV": -2.62, "lower_mark_eV": -7.3, "upper_mark_eV": -0.5}, "La 4f": {"electrons_per_atom": 0.2, "centre_eV": -1.29, "lower_mark_eV": -4.8, "upper_mark_eV": -0.1}, "Ga 4s": {"electrons_per_atom": 1.5, "centre_eV": -5.16, "lower_mark_eV": -9.3, "upper_mark_eV": -0.9}, "Ga 4p": {"electrons_per_atom": 1.8, "centre_eV": -3.94, "lower_mark_eV": -8.7, "upper_mark_eV": -0.8}, "Sn 5s": {"electrons_per_atom": 1.5, "centre_eV": -6.83, "lower_mark_eV": -9.4, "upper_mark_eV": -2.4}, "Sn 5p": {"electrons_per_atom": 2.3, "centre_eV": -2.67, "lower_mark_eV": -7.3, "upper_mark_eV": -0.6}}, "states_at_the_fermi_level_per_eV_per_atom": 0.53, "mean_states_per_eV_per_atom_in_ranges_from_the_fermi_level": {"−1.5 to 0 eV": 0.54, "−0.3 to 0 eV": 0.5, "0 to 0.3 eV": 0.4, "0 to 1.5 eV": 0.55}, "shares_at_the_fermi_level_percent": {"Sn 5p": 59, "La 5d": 18, "Sn 5s": 8, "La 4f": 5, "Ga 4p": 4, "Ga 4s": 3, "the rest": 3}, "states_at_the_fermi_level_per_eV_per_atom_of_its_element": {"La 5d": 0.52, "La 4f": 0.15, "Ga 4s": 0.17, "Ga 4p": 0.21, "Sn 5s": 0.061, "Sn 5p": 0.43}}, "ground_state": {"method": "r²SCAN", "program": "our DFT code", "energy_above_hull_meV_per_atom": 115, "magnetic_order": "none"}, "notes_on_the_results": {"notes": ["Within 1.5 eV of the Fermi level the density of states, per eV and atom and averaged over about 0.1 eV, is highest (0.71) at +1.40 eV. Within 1.5 eV of the Fermi level it is lowest (0.36) at +0.25 eV."]}, "run_times": {"this_property": ["Our DFT code, r²SCAN single point with density of states (11 atoms, 192 k-points, 980-point k-mesh for the density of states): 28 s on 16 vCPUs (AMD EPYC)."]}}